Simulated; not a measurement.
{"formula": "YRhSi", "space_group": "P2_1/c", "property": "electric field gradients and quadrupole couplings", "method": {"name": "r²SCAN", "program": "dft", "known_error": "In our tests on 74 crystals, 83 quadrupole couplings of various elements lay typically 10% from the measured ones, and within 25% four times in five, though small ones can be far off."}, "notes": ["The gradients are for atoms at rest. Vzz is the tensor's principal value of largest size."], "caution": "Some of these results are doubtful; see the notes after them.", "values": {"sites": {"Y": {"Vzz_1e21_V_per_m2": 2.78, "asymmetry": 0.76}, "Rh": {"Vzz_1e21_V_per_m2": 4.94, "asymmetry": 0.62, "Vzz_axis": "at 74° to its shortest bond (to Si)"}, "Si": {"Vzz_1e21_V_per_m2": -3.32, "asymmetry": 0.94}}}, "structure": {"cell": {"a": 5.769, "b": 5.525, "c": 7.671, "beta": 114.49}, "sites": [["Y", "4e", 0.2045, 0.1332, 0.3808], ["Rh", "4e", 0.3861, 0.6041, 0.3021], ["Si", "4e", 0.2258, 0.6295, 0.5404]], "relaxed_in": "r²SCAN", "starting_structure": "a calculated one from the Alexandria database"}, "ground_state": {"method": "r²SCAN", "program": "dft", "energy_above_hull_meV_per_atom": 17, "magnetic_order": "none"}, "notes_on_the_results": {"notes": ["By Löwdin's projections, Rh's d orbitals hold 8.41 electrons, and dxy + dx²−y² − (dxz + dyz)/2 − dz² is −0.20, with z along the axis of Vzz. These counts move charge from anions to cations, so they compare only between sites with like neighbours, and to about 0.03 electron. A positive imbalance makes Vzz more positive, but uneven p orbitals, which aren't counted, often outweigh it.", "At Y and Si, a coarser mesh of k-points may change the gradient by up to a quarter, or by 0.04 × 10²¹ V/m² where it is small.", "Where the asymmetry is near 1, Vzz's sign and axis say little.", "The remaining notes are on the crystal's structure and ground state.", "The crystal lies 17 meV per atom above another structure of this formula, one from the Materials Project in space group Pnma."]}, "run_times": {"this_property": ["r²SCAN single point with electric field gradients, 2 runs (12 atoms): 16 s (864 k-points) and 16 s (420 k-points) on 16 vCPUs.", "r²SCAN single point (12 atoms, 420 k-points): 17 s on 16 vCPUs (AMD EPYC).", "Together these used 13 vCPU-minutes."]}}